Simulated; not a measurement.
{"formula": "AuSc6S4", "space_group": "Cmcm", "property": "plasma frequency and Fermi velocity", "method": {"name": "r²SCAN", "program": "The DFT code and BoltzTraP2 26.3.1", "known_error": "In our tests on 28 metals, its plasma frequencies missed the measured ones by 13% in the median and were mostly too high, most of all in the magnets Fe and FeSn, at 1.7 and 2.6 times the measured."}, "notes": ["BoltzTraP2 interpolated the bands from 627 irreducible k-points. The sums over the Fermi surface are at 300 K, without spin–orbit coupling. The plasma frequency is Drude's, unscreened. All electrons are taken to have one mean free path λ, which isn't calculated. Correlations that make electrons heavier are left out."], "structure": {"cell": {"a": 3.652, "b": 12.114, "c": 18.816}, "sites": [["Au", "4c", 0, 0.1647, 0.25], ["Sc", "4a", 0, 0, 0], ["Sc", "4c", 0, 0.8396, 0.25], ["Sc", "8f", 0, 0.2732, 0.0872], ["Sc", "8f", 0, 0.4509, 0.6639], ["S", "8f", 0, 0.0885, 0.6233], ["S", "8f", 0, 0.3607, 0.5403]], "relaxed_in": "r²SCAN", "starting_structure": "a calculated one from the Alexandria database"}, "values": {"plasma_frequency_eV": 2.86, "rms_fermi_velocity_1e5_m_per_s": 3.19, "resistivity_times_mean_free_path_1e-16_ohm_m2": 20.9, "lowest_plasma_frequency_eV": 1.94, "highest_plasma_frequency_eV": 3.68, "resistivity_times_mean_free_path_along_best_axis_1e-16_ohm_m2": 13.6, "resistivity_times_mean_free_path_along_worst_axis_1e-16_ohm_m2": 36.0}, "ground_state": {"method": "r²SCAN", "program": "dft", "energy_above_hull_meV_per_atom": 0, "magnetic_order": "none"}, "notes_on_the_results": {"notes": ["The plasma frequency is 3.68 eV along a, 2.68 along b and 1.94 along c, with a root mean square of 2.86. On their own k-mesh, these sums have 0.58 states per eV and atom at the Fermi level.", "The resistivity times λ is 13.6 × 10⁻¹⁶ Ω m² along a, 23.5 along b and 36.0 along c, with a harmonic mean of 20.9."]}, "run_times": {"this_property": ["r²SCAN single point with band energies, 7 runs (22 atoms, 216 k-points): from 25 s (bands at 54 k-points) to 69 s (bands at 627 k-points) on 16 vCPUs (AMD EPYC), summing to 5.5 min.", "BoltzTraP2, band interpolation and Boltzmann transport, 4 runs (22 atoms, 11 bands): from 4 s (54 irreducible k-points) to 6 s (627 irreducible k-points) on 4 vCPUs (AMD EPYC), summing to 18 s.", "Together these used 89 vCPU-minutes."]}}